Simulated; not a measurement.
{"formula": "CsPu2F7", "space_group": "Cmmm", "property": "orbital make-up of the electronic states", "method": {"name": "r²SCAN+U (U = 1 eV on Pu), with Löwdin's projections of the states", "program": "dft", "known_error": "We haven't tested it with a U on an f shell, and without a U another choice of orbitals often changes a share by 10 to 60% of itself, and typically moves a centre by 0.1 eV, or by 0.3 for an early metal's d and 0.7 for a metal's p."}, "notes": ["The DFT code projects the states on free atoms' orbitals, made orthogonal by Löwdin's method, and our own script averages over energy, so counts and shares are approximate.", "A shell's centre is the mean energy of the middle 80% of its filled states, over all its element's atoms, and its marks are the means around their 10% and 90% points. Its count includes its share of the bonds, so a formally empty shell has one too.", "What a shell has below the lowest energy that is counted, as in the 2s bands of N, O and F, is left out, so its count can be short.", "Energies are from the valence-band top, and states are counted down to −12 eV, or −17 for Cs 5p. A shell may have gaps between its marks, so its centre is a mean and needn't be a level. Weight in a distant band can pull a mark far out, and the centre too.", "The U lowers the filled states of the shell that it acts on and raises the empty ones, so these figures depend on its size.", "In reality the 5f states of Pu are much changed by spin–orbit coupling and by correlation, which are left out, so their figures are only a rough guide.", "The shares of the highest filled and the lowest empty state are means over any states that are degenerate with them. Those within 0.3 eV can differ, since a flatter band nearby can outweigh that state.", "The rest of the states lies in shells that aren't named, such as most elements' outer s, or in no orbital, as between the atoms. Most metals' empty p shells aren't projected on, so their neighbours' counts and shares take in part of that weight.", "The empty d shell of Cs isn't projected on, so the other atoms' shares take in part of that weight.", "The d shell of Pu is wide enough to take in part of the neighbours' states, so its weight in the filled states can be too high.", "These states are calculated without spin–orbit coupling, which would split Cs 5p.", "The remaining notes are on the crystal's structure and ground state.", "With spin–orbit coupling a gap in r²SCAN+U is usually too narrow, so it needn't be nearer the real one than the gap without.", "r²SCAN+U can choose the wrong magnetic order, or give one to a crystal that really has none."], "caution": "The crystal's structure or ground state is in some doubt; see the notes after the results.", "values": {"filled_shells": {"Cs 5p": {"electrons_per_atom": 5.9, "centre_eV": -8.36, "lower_mark_eV": -8.4, "upper_mark_eV": -7.7}, "Pu 6d": {"electrons_per_atom": 0.9, "centre_eV": -5.84, "lower_mark_eV": -6.9, "upper_mark_eV": -5.0}, "Pu 5f": {"electrons_per_atom": 5.2, "centre_eV": -0.37, "lower_mark_eV": -2.6, "upper_mark_eV": 0.0}, "F 2p": {"electrons_per_atom": 5.5, "centre_eV": -5.19, "lower_mark_eV": -6.2, "upper_mark_eV": -4.4}}, "shares_within_0.3_eV_of_the_valence_band_top_percent": {"Pu 5f": 97, "F 2p": 2, "the rest": 1}, "shares_within_0.3_eV_of_the_conduction_band_bottom_percent": {"Pu 5f": 94, "F 2p": 4, "Pu 6d": 1, "the rest": 2}, "shares_of_the_highest_filled_state_percent": {"Pu 5f": 98, "F 2p": 2, "the rest": 1}, "shares_of_the_lowest_empty_state_percent": {"Pu 5f": 95, "F 2p": 2, "Pu 6d": 2, "the rest": 1}}, "structure": {"cell": {"a": 7.357, "b": 12.15, "c": 4.58}, "sites": [["Cs", "2a", 0, 0, 0], ["Pu", "4j", 0, 0.3095, 0.5], ["F", "2c", 0.5, 0, 0.5], ["F", "4i", 0, 0.2987, 0], ["F", "8q", 0.1867, 0.1484, 0.5]], "relaxed_in": "r²SCAN+U (U = 1 eV on Pu)", "starting_structure": "a calculated one from the Alexandria database"}, "ground_state": {"method": "r²SCAN+U", "program": "dft", "energy_above_hull_meV_per_atom": 51, "magnetic_order": "antiferromagnetic"}, "notes_on_the_results": {"notes": ["The highest energy at which Cs 5p holds most of the states is −8.09 eV, and the next band begins 1.00 eV above that.", "The remaining notes are on the crystal's structure and ground state.", "The ground state's moments on plutonium are the spins alone, without the orbital moments that spin–orbit coupling brings. The real moments on plutonium, and their order, may be quite different, or they may vanish.", "The electrons with a U may settle in several states, and this is the lowest that a search found in this cell."]}, "run_times": {"this_property": ["r²SCAN+U single point with density of states (20 atoms, 5×5×5 k-mesh, 10×10×10 k-mesh for the density of states, spin-polarised): 51 s on 16 vCPUs (AMD EPYC)."]}}